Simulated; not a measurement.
{"formula": "Sc2RuAl3", "space_group": "P6_3/mmc", "property": "a calculation that gave no result", "of": {"calculation": "the spins' linear response", "settings": {"transition": "Curie", "functional": "r2SCAN"}}, "method": {"name": "the spins' linear response, for the crystal as relaxed in r²SCAN", "program": "dft"}, "caution": "The crystal's structure or ground state is in some doubt; see the notes after the results.", "structure": {"cell": {"a": 5.276, "c": 8.539}, "sites": [["Sc", "4f", "1/3", "2/3", 0.0549], ["Ru", "2a", 0, 0, 0], ["Al", "6h", 0.8353, 0.6706, 0.25]], "relaxed_in": "r²SCAN", "starting_structure": "a calculated one from the Materials Project"}, "ground_state": {"method": "r²SCAN", "program": "dft", "energy_above_hull_meV_per_atom": 0, "magnetic_order": "ferromagnetic", "kind_of_order_is_decided_in_this_method": false}, "notes_on_the_results": {"notes": ["The calculation in r²SCAN gave no ordering temperature. In this calculation the moments die, so there is nothing to couple.", "The remaining notes are on the crystal's structure and ground state.", "The magnetic order is undecided, since the lowest states are too close to rank with confidence. DFT often gives a metal weak moments that the real one lacks, so this one's may not be real."]}, "run_times": {"this_calculation": ["r²SCAN single point (12 atoms, 100 k-points, spin-polarised, light settings): 10 s on 4 vCPUs (AMD EPYC)."]}}